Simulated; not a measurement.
{"material": "PtCoO₂ on β-Ga₂O₃(010)", "family": "contacts to zinc oxide and gallium oxide", "design": {"semiconductor": "beta-Ga2O3", "face": "(010)", "contact": "PtCoO2"}, "name": "PtCoO₂ on β-Ga₂O₃(010)", "semiconductor": "beta-Ga2O3", "semiconductor_face": "(010)", "contact": "PtCoO2", "contact_structure": "delafossite", "contact_space_group": "R-3m", "spin": "none, so any magnetic order is left out", "terminating_element": null, "segregated_element": null, "method": "Periodic cells of alternating semiconductor and contact, each with two interfaces and its own orientation of the contact, which takes the strain. The learned potential PET-MAD chose each cell's endings and arrangement. The DFT code then relaxed all but the semiconductor's middle in r²SCAN (PAW, 480 eV). A barrier joins r²SCAN's Fermi level to the bulk's HSE06 band edges through the electrostatic potential in that middle. It and the interface energy are means of the cell's two interfaces. The interface energy is against the bulk semiconductor and the strained contact, whose strain energy is the learned potential's, at the chemical potentials given, which are in the middle of any range that is left free, and against the pure element for any added atoms. That with no reservoir has each cell at the potentials that favour it least, of those that the two crystals allow. A relaxation has settled once its forces are under 0.12 eV/Å and the next step promises under 0.03 eV, or once they are under 0.35 eV/Å and two steps have gained under 0.03 eV.", "check_against_measurements": {"summary": "This method failed its comparison with measurements on such contacts. Against published electron barriers of 28 contacts on ZnO and β-Ga₂O₃, it was 0.57 eV off (root mean square), and 0.28 eV too low on average. The difference between two contacts was 0.75 eV off, which is worse than the 0.25 eV of predicting none, as it makes barriers vary with the metal far more than measured ones do. Compounds and interface energies are unchecked. That comparison came before the search was made to favour stoichiometric faces, and a rerun of most of its cases was still worse than predicting none. The calculated gaps of ZnO and β-Ga₂O₃ are only 2.50 and 4.19 eV, against a measured 3.35 (as quoted in Allen's thesis, University of Canterbury, 2008) and 4.88 (as quoted by Mock et al., Physical Review B 96, 245205, 2017), so hole barriers are probably too low. So these values are this method's, and aren't known to be a real contact's.", "properties": {}}, "notes": ["every interface is clean and at 0 K; the search lets the outer 3 to 4 Å of each crystal mix, which for a reactive metal can take up most or all of the contact, as that may be only 11 Å thick", "the search is short and can miss the lowest arrangement, and the barriers have no image lowering or band bending", "the k-mesh is shifted to leave out the zone's centre, so states at a band's very edge aren't sampled; a negative barrier means that the Fermi level lies in the band, and its size is rough"], "caution": "Some of these results are doubtful; see the notes after them.", "electron_barrier_eV": 1.18, "hole_barrier_eV": 3.01, "hse06_band_gap_eV": 4.19, "interface_energy_J_per_m2": 0.65, "interface_energy_with_no_reservoir_J_per_m2": 2.64, "values_are": "means over the cells", "cells_without_a_result": 0, "barrier_standard_error_eV": 0.33, "barrier_standard_error_is": "from the difference between a cell's two interfaces", "chemical_potentials_against_the_elements_eV": {"Ga": -4.13, "O": -0.72, "Pt": -1.44, "Co": -1.44}, "cells": [{"contact_face": "(0001)", "contact_strains_percent": [7.0, -6.3], "area_angstrom2": 69.1, "formula": "Co30Ga63O151Pt20", "electron_barrier_eV": 1.48, "hole_barrier_eV": 2.71, "interface_energy_J_per_m2": 0.57, "rough_electron_barriers_at_the_semiconductors_upper_and_lower_faces_from_the_field_in_its_middle_eV": [1.09, 1.86], "k_mesh": [6, 2, 1], "largest_force_eV_per_angstrom": 0.04, "relaxation_settled": true, "thickest_mixed_layer_angstrom": 0.0, "contact_atoms": 110, "contact_atoms_over_3.6_angstrom_from_the_semiconductors": 72, "structure_from_the_learned_potential": {"lattice_angstrom": [[5.808, 0.0, 0.0], [2.884, 11.902, 0.0], [3.397, 3.419, 40.184]], "species": ["O", "O", "O", "O", "O", "O", "O", "O", "O", "O", "Co", "Co", "Co", "Co", "Co", "Co", "Co", "Co", "Co", "Co", "O", "O", "O", "O", "O", "O", "O", "O", "O", "O", "Ga", "Ga", "Ga", "O", "O", "O", "O", "O", "Ga", "Ga", "O", "O", "O", "Ga", "O", "Ga", "Ga", "O", "Ga", "Ga", "O", "O", "Ga", "O", "O", "O", "O", "O", "Ga", "O", "O", "Ga", "O", "O", "Ga", "Ga", "Ga", "Ga", "Ga", "Ga", "O", "O", "O", "O", "O", "O", "Ga", "Ga", "Ga", "Ga", "O", "O", "O", "O", "O", "O", "Ga", "Ga", "Ga", "Ga", "O", "O", "O", "O", "O", "O", "Ga", "Ga", "Ga", "Ga", "O", "O", "O", "O", "O", "O", "Ga", "Ga", "Ga", "Ga", "O", "O", "O", "O", "O", "O", "Ga", "Ga", "Ga", "Ga", "O", "O", "O", "O", "O", "O", "Ga", "Ga", "Ga", "Ga", "O", "O", "O", "O", "O", "O", "Ga", "Ga", "Ga", "Ga", "O", "O", "O", "O", "O", "O", "Ga", "Ga", "Ga", "Ga", "O", "O", "O", "O", "O", "O", "Ga", "Ga", "O", "O", "O", "O", "O", "O", "Ga", "Ga", "O", "Ga", "Ga", "O", "Ga", "Ga", "O", "O", "O", "O", "O", "O", "O", "O", "Ga", "Ga", "Ga", "Ga", "O", "O", "O", "O", "O", "O", "O", "O", "O", "O", "Co", "Co", "Co", "Co", "Co", "Co", "Co", "Co", "Co", "Co", "O", "O", "O", "O", "O", "O", "O", "O", "O", "O", "Pt", "Pt", "Pt", "Pt", "Pt", "Pt", "Pt", "Pt", "Pt", "Pt", "O", "O", "O", "O", "O", "O", "O", "O", "O", "O", "Co", "Co", "Co", "Co", "Co", "Co", "Co", "Co", "Co", "Co", "O", "O", "O", "O", "O", "O", "O", "O", "O", "O", "Pt", "Pt", "Pt", "Pt", "Pt", "Pt", "Pt", "Pt", "Pt", "Pt"], "cartesian_positions_angstrom": [[2.486, 3.07, -15.862], [5.405, 3.073, -15.853], [4.206, 0.667, -15.848], [5.927, 10.215, -15.851], [4.752, 7.815, -15.843], [1.311, 0.654, -15.838], [3.024, 10.19, -15.824], [7.669, 7.772, -15.804], [3.589, 5.458, -15.799], [6.509, 5.474, -15.781], [6.18, 8.613, -14.91], [2.717, 1.481, -14.883], [3.94, 3.812, -14.875], [5.627, 1.44, -14.869], [0.984, 3.832, -14.86], [3.261, 8.568, -14.849], [7.369, 10.961, -14.85], [4.413, 10.983, -14.841], [4.994, 6.235, -14.798], [2.14, 6.199, -14.771], [1.192, 2.242, -13.982], [4.142, 2.238, -13.976], [7.581, 9.358, -13.945], [2.927, 11.759, -13.924], [4.677, 9.311, -13.902], [5.288, 4.612, -13.889], [5.829, 11.807, -13.882], [3.517, 7.006, -13.854], [2.48, 4.488, -13.855], [6.267, 7.152, -13.754], [5.525, 8.362, -12.308], [2.677, 3.929, -12.025], [2.921, 0.099, -11.979], [6.024, 10.077, -11.857], [2.603, 2.01, -11.833], [1.619, 5.696, -11.791], [4.418, 7.621, -10.974], [4.154, 4.351, -10.885], [2.686, 6.885, -10.839], [5.919, 5.02, -10.822], [4.36, 11.9, -10.685], [4.338, 0.038, -10.683], [7.062, 8.092, -10.674], [7.201, 10.03, -10.439], [1.452, 3.742, -10.422], [1.459, 1.847, -10.358], [4.301, 10.853, -9.181], [5.826, 5.916, -9.191], [5.683, 7.802, -9.172], [4.361, 1.036, -9.15], [2.819, 6.036, -9.166], [2.718, 9.931, -9.113], [2.986, 4.135, -9.092], [5.828, 9.791, -9.052], [5.943, 1.923, -9.023], [2.851, 2.104, -8.991], [4.499, 7.885, -7.646], [4.376, 11.854, -7.618], [5.82, 4.9, -7.641], [4.199, 4.049, -7.62], [4.3, 0.01, -7.604], [2.877, 7.038, -7.63], [7.101, 8.015, -7.616], [1.585, 3.907, -7.576], [7.312, 9.99, -7.536], [1.375, 1.895, -7.513], [4.342, 10.826, -6.086], [4.346, 1.063, -6.086], [2.989, 4.091, -6.068], [5.696, 7.823, -6.082], [2.743, 9.923, -6.072], [5.944, 1.965, -6.059], [5.918, 9.825, -6.072], [2.773, 2.07, -6.069], [2.849, 6.016, -6.095], [5.849, 5.902, -6.094], [5.802, 4.873, -4.557], [2.89, 7.029, -4.557], [7.328, 10.013, -4.557], [1.364, 1.888, -4.557], [4.192, 3.996, -4.557], [4.5, 7.906, -4.557], [1.58, 3.888, -4.557], [7.111, 8.013, -4.557], [4.309, 0.045, -4.557], [4.382, 11.857, -4.557], [4.339, 10.824, -3.038], [4.352, 1.078, -3.038], [2.982, 4.062, -3.038], [5.709, 7.839, -3.038], [2.729, 9.947, -3.038], [5.962, 1.955, -3.038], [5.926, 9.839, -3.038], [2.766, 2.062, -3.038], [2.847, 5.996, -3.038], [5.844, 5.906, -3.038], [5.802, 4.873, -1.519], [2.89, 7.029, -1.519], [7.328, 10.013, -1.519], [1.364, 1.888, -1.519], [4.192, 3.996, -1.519], [4.5, 7.906, -1.519], [1.58, 3.888, -1.519], [7.111, 8.013, -1.519], [4.309, 0.045, -1.519], [4.382, 11.857, -1.519], [4.339, 10.824, 0.0], [4.352, 1.078, 0.0], [2.982, 4.062, 0.0], [5.709, 7.839, 0.0], [2.729, 9.947, 0.0], [5.962, 1.955, 0.0], [5.926, 9.839, 0.0], [2.766, 2.062, 0.0], [2.847, 5.996, 0.0], [5.844, 5.906, 0.0], [5.802, 4.873, 1.519], [2.89, 7.029, 1.519], [7.328, 10.013, 1.519], [1.364, 1.888, 1.519], [4.192, 3.996, 1.519], [4.5, 7.906, 1.519], [1.58, 3.888, 1.519], [7.111, 8.013, 1.519], [4.309, 0.045, 1.519], [4.382, 11.857, 1.519], [4.339, 10.824, 3.038], [4.352, 1.078, 3.038], [2.982, 4.062, 3.038], [5.709, 7.839, 3.038], [2.729, 9.947, 3.038], [5.962, 1.955, 3.038], [5.926, 9.839, 3.038], [2.766, 2.062, 3.038], [2.847, 5.996, 3.038], [5.844, 5.906, 3.038], [5.802, 4.873, 4.557], [2.89, 7.029, 4.557], [7.328, 10.013, 4.557], [1.364, 1.888, 4.557], [4.192, 3.996, 4.557], [4.5, 7.906, 4.557], [1.58, 3.888, 4.557], [7.111, 8.013, 4.557], [4.309, 0.045, 4.557], [4.382, 11.857, 4.557], [4.34, 10.785, 6.049], [4.396, 1.073, 6.094], [2.943, 4.134, 6.031], [5.713, 7.769, 6.066], [2.733, 9.897, 6.079], [5.993, 1.976, 6.098], [5.923, 9.802, 6.146], [2.824, 2.072, 5.977], [2.773, 6.048, 6.124], [5.844, 5.868, 6.123], [1.568, 1.805, 7.404], [7.323, 10.085, 7.525], [1.514, 3.851, 7.58], [4.093, 4.152, 7.544], [7.07, 7.993, 7.638], [4.349, 11.796, 7.555], [4.467, 7.708, 7.656], [4.417, 0.126, 7.653], [5.769, 4.858, 7.697], [2.814, 6.909, 7.771], [2.772, 1.962, 8.793], [5.686, 7.733, 9.058], [3.018, 3.908, 9.106], [8.119, 10.096, 9.236], [3.954, 10.982, 9.199], [4.48, 1.153, 9.349], [5.808, 5.688, 9.408], [2.85, 5.979, 9.433], [5.242, 9.692, 9.399], [0.46, 0.713, 9.89], [4.613, 3.077, 9.926], [3.308, 0.117, 10.355], [6.841, 8.123, 10.406], [1.738, 3.456, 10.43], [6.685, 10.146, 10.535], [1.983, 1.551, 10.604], [5.877, 4.158, 10.683], [2.14, 6.812, 10.957], [7.222, 5.766, 12.38], [6.673, 10.413, 12.424], [2.629, 8.013, 12.458], [1.947, 1.074, 12.459], [3.741, 10.477, 12.455], [4.31, 5.724, 12.499], [5.987, 3.463, 12.499], [5.453, 8.108, 12.536], [4.904, 0.995, 12.524], [3.188, 3.358, 12.576], [5.115, 11.288, 13.386], [8.055, 11.266, 13.406], [3.996, 8.886, 13.425], [5.691, 6.532, 13.448], [6.87, 8.86, 13.443], [6.264, 1.789, 13.448], [1.685, 4.134, 13.466], [3.41, 1.763, 13.47], [4.535, 4.162, 13.5], [2.842, 6.479, 13.517], [0.757, 0.168, 14.376], [5.384, 9.694, 14.386], [2.491, 9.654, 14.397], [3.66, 0.128, 14.396], [4.236, 7.274, 14.444], [7.131, 7.279, 14.44], [5.99, 4.933, 14.44], [1.88, 2.559, 14.437], [4.805, 2.534, 14.449], [3.06, 4.899, 14.469], [5.969, 4.92, 16.427], [7.117, 7.3, 16.428], [2.476, 9.67, 16.396], [0.754, 0.152, 16.389], [1.881, 2.55, 16.423], [3.056, 4.91, 16.45], [4.228, 7.287, 16.434], [5.37, 9.682, 16.397], [3.655, 0.142, 16.393], [4.798, 2.53, 16.431], [5.954, 4.918, 18.433], [7.11, 7.306, 18.433], [2.46, 9.679, 18.415], [0.738, 0.154, 18.402], [1.892, 2.537, 18.426], [3.051, 4.918, 18.442], [4.207, 7.302, 18.434], [5.363, 9.679, 18.411], [3.64, 0.155, 18.41], [4.794, 2.538, 18.43], [4.462, 5.697, 19.397], [5.616, 8.082, 19.397], [6.775, 10.456, 19.383], [5.049, 0.93, 19.38], [6.207, 3.313, 19.392], [1.555, 5.698, 19.395], [2.712, 8.082, 19.398], [3.87, 10.456, 19.383], [2.145, 0.929, 19.382], [3.302, 3.311, 19.396], [2.968, 6.477, 20.356], [4.118, 8.861, 20.37], [5.282, 11.233, 20.357], [3.554, 1.704, 20.356], [4.715, 4.091, 20.357], [5.872, 6.477, 20.353], [7.023, 8.86, 20.369], [8.188, 11.233, 20.346], [0.652, 1.705, 20.345], [1.809, 4.093, 20.355], [1.809, 4.091, 22.359], [2.981, 6.479, 22.352], [4.094, 8.874, 22.394], [5.28, 11.217, 22.371], [3.54, 1.708, 22.362], [4.718, 4.078, 22.359], [5.875, 6.472, 22.351], [6.985, 8.878, 22.381], [8.175, 11.233, 22.356], [0.641, 1.716, 22.353]]}, "structure_relaxed_in_r2scan": {"lattice_angstrom": [[5.808, 0.0, 0.0], [2.884, 11.902, 0.0], [3.347, 3.424, 40.174]], "species": ["O", "O", "O", "O", "O", "O", "O", "O", "O", "O", "Co", "Co", "Co", "Co", "Co", "Co", "Co", "Co", "Co", "Co", "O", "O", "O", "O", "O", "O", "O", "O", "O", "O", "Ga", "Ga", "Ga", "O", "O", "O", "O", "O", "Ga", "Ga", "O", "O", "O", "Ga", "O", "Ga", "Ga", "O", "Ga", "Ga", "O", "O", "Ga", "O", "O", "O", "O", "O", "Ga", "O", "O", "Ga", "O", "O", "Ga", "Ga", "Ga", "Ga", "Ga", "Ga", "O", "O", "O", "O", "O", "O", "Ga", "Ga", "Ga", "Ga", "O", "O", "O", "O", "O", "O", "Ga", "Ga", "Ga", "Ga", "O", "O", "O", "O", "O", "O", "Ga", "Ga", "Ga", "Ga", "O", "O", "O", "O", "O", "O", "Ga", "Ga", "Ga", "Ga", "O", "O", "O", "O", "O", "O", "Ga", "Ga", "Ga", "Ga", "O", "O", "O", "O", "O", "O", "Ga", "Ga", "Ga", "Ga", "O", "O", "O", "O", "O", "O", "Ga", "Ga", "Ga", "Ga", "O", "O", "O", "O", "O", "O", "Ga", "Ga", "Ga", "Ga", "O", "O", "O", "O", "O", "O", "Ga", "Ga", "O", "O", "O", "O", "O", "O", "Ga", "Ga", "O", "Ga", "Ga", "O", "Ga", "Ga", "O", "O", "O", "O", "O", "O", "O", "O", "Ga", "Ga", "Ga", "Ga", "O", "O", "O", "O", "O", "O", "O", "O", "O", "O", "Co", "Co", "Co", "Co", "Co", "Co", "Co", "Co", "Co", "Co", "O", "O", "O", "O", "O", "O", "O", "O", "O", "O", "Pt", "Pt", "Pt", "Pt", "Pt", "Pt", "Pt", "Pt", "Pt", "Pt", "O", "O", "O", "O", "O", "O", "O", "O", "O", "O", "Co", "Co", "Co", "Co", "Co", "Co", "Co", "Co", "Co", "Co", "O", "O", "O", "O", "O", "O", "O", "O", "O", "O", "Pt", "Pt", "Pt", "Pt", "Pt", "Pt", "Pt", "Pt", "Pt", "Pt"], "cartesian_positions_angstrom": [[2.499, 3.07, -15.85], [5.419, 3.067, -15.839], [4.212, 0.669, -15.846], [5.943, 10.22, -15.84], [4.766, 7.804, -15.827], [1.324, 0.648, -15.83], [3.04, 10.192, -15.823], [7.68, 7.765, -15.797], [3.602, 5.449, -15.796], [6.532, 5.466, -15.769], [6.184, 8.617, -14.901], [2.726, 1.481, -14.878], [3.952, 3.807, -14.863], [5.627, 1.426, -14.858], [0.988, 3.83, -14.841], [3.267, 8.567, -14.847], [7.385, 10.966, -14.841], [4.422, 10.98, -14.835], [4.997, 6.225, -14.792], [2.148, 6.199, -14.764], [1.198, 2.233, -13.993], [4.151, 2.231, -13.961], [7.594, 9.363, -13.935], [2.944, 11.75, -13.898], [4.681, 9.307, -13.891], [5.298, 4.597, -13.862], [5.836, 11.81, -13.864], [3.522, 7.002, -13.84], [2.495, 4.483, -13.833], [6.26, 7.16, -13.739], [5.496, 8.365, -12.325], [2.679, 3.931, -12.021], [2.914, 0.093, -11.977], [6.0, 10.067, -11.832], [2.6, 2.013, -11.832], [1.618, 5.7, -11.778], [4.417, 7.641, -10.937], [4.153, 4.34, -10.861], [2.683, 6.889, -10.828], [5.919, 5.022, -10.82], [4.357, 11.906, -10.673], [4.331, 0.034, -10.675], [7.07, 8.092, -10.626], [7.195, 10.024, -10.434], [1.444, 3.743, -10.408], [1.448, 1.851, -10.364], [4.298, 10.857, -9.179], [5.821, 5.916, -9.185], [5.655, 7.803, -9.194], [4.355, 1.033, -9.151], [2.818, 6.029, -9.157], [2.714, 9.94, -9.096], [2.999, 4.131, -9.102], [5.827, 9.797, -9.034], [5.939, 1.919, -9.014], [2.841, 2.101, -8.986], [4.494, 7.878, -7.64], [4.372, 11.859, -7.611], [5.821, 4.905, -7.643], [4.202, 4.048, -7.613], [4.294, 0.009, -7.599], [2.87, 7.034, -7.629], [7.097, 8.012, -7.59], [1.585, 3.907, -7.56], [7.307, 9.985, -7.541], [1.372, 1.9, -7.519], [4.34, 10.83, -6.091], [4.345, 1.06, -6.092], [2.988, 4.087, -6.079], [5.698, 7.826, -6.096], [2.737, 9.937, -6.064], [5.946, 1.954, -6.05], [5.916, 9.831, -6.058], [2.77, 2.067, -6.058], [2.85, 6.013, -6.087], [5.842, 5.902, -6.087], [5.802, 4.873, -4.557], [2.89, 7.029, -4.557], [7.328, 10.013, -4.557], [1.364, 1.888, -4.557], [4.192, 3.996, -4.557], [4.5, 7.906, -4.557], [1.58, 3.888, -4.557], [7.111, 8.013, -4.557], [4.309, 0.045, -4.557], [4.382, 11.857, -4.557], [4.339, 10.824, -3.038], [4.352, 1.078, -3.038], [2.982, 4.062, -3.038], [5.709, 7.839, -3.038], [2.729, 9.947, -3.038], [5.962, 1.955, -3.038], [5.926, 9.839, -3.038], [2.766, 2.062, -3.038], [2.847, 5.996, -3.038], [5.844, 5.906, -3.038], [5.802, 4.873, -1.519], [2.89, 7.029, -1.519], [7.328, 10.013, -1.519], [1.364, 1.888, -1.519], [4.192, 3.996, -1.519], [4.5, 7.906, -1.519], [1.58, 3.888, -1.519], [7.111, 8.013, -1.519], [4.309, 0.045, -1.519], [4.382, 11.857, -1.519], [4.339, 10.824, 0.0], [4.352, 1.078, 0.0], [2.982, 4.062, 0.0], [5.709, 7.839, 0.0], [2.729, 9.947, 0.0], [5.962, 1.955, 0.0], [5.926, 9.839, 0.0], [2.766, 2.062, 0.0], [2.847, 5.996, 0.0], [5.844, 5.906, 0.0], [5.802, 4.873, 1.519], [2.89, 7.029, 1.519], [7.328, 10.013, 1.519], [1.364, 1.888, 1.519], [4.192, 3.996, 1.519], [4.5, 7.906, 1.519], [1.58, 3.888, 1.519], [7.111, 8.013, 1.519], [4.309, 0.045, 1.519], [4.382, 11.857, 1.519], [4.339, 10.824, 3.038], [4.352, 1.078, 3.038], [2.982, 4.062, 3.038], [5.709, 7.839, 3.038], [2.729, 9.947, 3.038], [5.962, 1.955, 3.038], [5.926, 9.839, 3.038], [2.766, 2.062, 3.038], [2.847, 5.996, 3.038], [5.844, 5.906, 3.038], [5.802, 4.873, 4.557], [2.89, 7.029, 4.557], [7.328, 10.013, 4.557], [1.364, 1.888, 4.557], [4.192, 3.996, 4.557], [4.5, 7.906, 4.557], [1.58, 3.888, 4.557], [7.111, 8.013, 4.557], [4.309, 0.045, 4.557], [4.382, 11.857, 4.557], [4.345, 10.789, 6.058], [4.397, 1.069, 6.101], [2.938, 4.127, 6.043], [5.715, 7.777, 6.078], [2.737, 9.907, 6.069], [5.999, 1.959, 6.092], [5.932, 9.812, 6.129], [2.823, 2.064, 5.966], [2.779, 6.043, 6.114], [5.844, 5.874, 6.113], [1.577, 1.809, 7.412], [7.334, 10.087, 7.53], [1.519, 3.851, 7.551], [4.105, 4.155, 7.531], [7.079, 7.993, 7.614], [4.363, 11.802, 7.551], [4.472, 7.715, 7.646], [4.413, 0.12, 7.648], [5.78, 4.862, 7.695], [2.824, 6.907, 7.765], [2.806, 1.976, 8.776], [5.701, 7.73, 9.052], [3.053, 3.911, 9.114], [8.145, 10.109, 9.23], [3.98, 10.995, 9.208], [4.492, 1.159, 9.356], [5.814, 5.705, 9.384], [2.863, 5.978, 9.415], [5.269, 9.695, 9.361], [0.48, 0.745, 9.85], [4.65, 3.097, 9.91], [3.308, 0.112, 10.337], [6.879, 8.127, 10.373], [1.748, 3.461, 10.4], [6.703, 10.133, 10.528], [1.997, 1.561, 10.605], [5.902, 4.186, 10.694], [2.166, 6.82, 10.954], [7.213, 5.758, 12.342], [6.683, 10.408, 12.402], [2.638, 8.007, 12.444], [1.963, 1.068, 12.442], [3.757, 10.476, 12.43], [4.321, 5.715, 12.484], [6.001, 3.461, 12.481], [5.461, 8.105, 12.518], [4.921, 0.994, 12.502], [3.203, 3.355, 12.563], [5.126, 11.278, 13.376], [8.072, 11.265, 13.393], [4.008, 8.884, 13.418], [5.698, 6.529, 13.436], [6.88, 8.858, 13.434], [6.281, 1.779, 13.44], [1.7, 4.13, 13.458], [3.432, 1.759, 13.458], [4.552, 4.156, 13.494], [2.851, 6.475, 13.51], [0.767, 0.161, 14.375], [5.392, 9.693, 14.384], [2.498, 9.653, 14.384], [3.667, 0.121, 14.383], [4.242, 7.271, 14.436], [7.135, 7.276, 14.426], [6.007, 4.928, 14.43], [1.893, 2.554, 14.427], [4.821, 2.528, 14.438], [3.072, 4.893, 14.459], [5.971, 4.918, 16.418], [7.116, 7.3, 16.417], [2.473, 9.67, 16.385], [0.752, 0.15, 16.383], [1.884, 2.55, 16.414], [3.059, 4.905, 16.44], [4.224, 7.284, 16.424], [5.367, 9.684, 16.39], [3.656, 0.138, 16.382], [4.802, 2.524, 16.422], [5.944, 4.916, 18.422], [7.102, 7.305, 18.421], [2.452, 9.678, 18.404], [0.728, 0.152, 18.395], [1.884, 2.533, 18.416], [3.043, 4.916, 18.431], [4.198, 7.302, 18.424], [5.354, 9.678, 18.404], [3.633, 0.151, 18.399], [4.786, 2.533, 18.421], [4.451, 5.695, 19.39], [5.607, 8.079, 19.39], [6.765, 10.454, 19.378], [5.039, 0.927, 19.375], [6.196, 3.31, 19.385], [1.544, 5.696, 19.386], [2.702, 8.08, 19.391], [3.86, 10.454, 19.379], [2.135, 0.927, 19.376], [3.292, 3.309, 19.388], [2.953, 6.474, 20.353], [4.106, 8.858, 20.369], [5.271, 11.23, 20.356], [3.54, 1.701, 20.351], [4.701, 4.089, 20.353], [5.859, 6.474, 20.349], [7.012, 8.857, 20.365], [8.176, 11.228, 20.347], [0.638, 1.701, 20.344], [1.797, 4.09, 20.35], [1.78, 4.095, 22.349], [2.957, 6.479, 22.351], [4.078, 8.87, 22.392], [5.26, 11.213, 22.371], [3.515, 1.713, 22.357], [4.69, 4.079, 22.354], [5.851, 6.47, 22.348], [6.967, 8.876, 22.378], [8.154, 11.228, 22.358], [0.615, 1.718, 22.351]]}}, {"contact_face": "(0001)", "contact_strains_percent": [6.8, -6.1], "area_angstrom2": 69.1, "formula": "Co30Ga66O155Pt20", "electron_barrier_eV": 0.87, "hole_barrier_eV": 3.31, "interface_energy_J_per_m2": 0.72, "rough_electron_barriers_at_the_semiconductors_upper_and_lower_faces_from_the_field_in_its_middle_eV": [0.34, 1.4], "k_mesh": [6, 2, 1], "largest_force_eV_per_angstrom": 0.122, "relaxation_settled": true, "thickest_mixed_layer_angstrom": 0.0, "contact_atoms": 110, "contact_atoms_over_3.6_angstrom_from_the_semiconductors": 72, "structure_from_the_learned_potential": {"lattice_angstrom": [[5.808, 0.0, 0.0], [2.884, 11.902, 0.0], [0.079, -5.917, 41.514]], "species": ["O", "O", "O", "O", "O", "O", "O", "O", "O", "O", "Co", "Co", "Co", "Co", "Co", "Co", "Co", "Co", "Co", "Co", "O", "O", "O", "O", "O", "O", "O", "O", "O", "O", "Ga", "Ga", "Ga", "O", "O", "O", "O", "O", "Ga", "Ga", "O", "O", "O", "Ga", "O", "Ga", "Ga", "Ga", "O", "O", "O", "O", "O", "Ga", "O", "Ga", "O", "O", "O", "Ga", "Ga", "O", "Ga", "O", "Ga", "O", "Ga", "Ga", "Ga", "Ga", "O", "O", "O", "O", "O", "O", "Ga", "Ga", "Ga", "Ga", "O", "O", "O", "O", "O", "O", "Ga", "Ga", "Ga", "Ga", "O", "O", "O", "O", "O", "O", "Ga", "Ga", "Ga", "Ga", "O", "O", "O", "O", "O", "O", "Ga", "Ga", "Ga", "Ga", "O", "O", "O", "O", "O", "O", "Ga", "Ga", "Ga", "Ga", "O", "O", "O", "O", "O", "O", "Ga", "Ga", "Ga", "Ga", "O", "O", "O", "O", "O", "O", "Ga", "Ga", "Ga", "Ga", "O", "O", "O", "O", "O", "O", "Ga", "Ga", "Ga", "Ga", "O", "O", "O", "O", "O", "O", "Ga", "Ga", "Ga", "Ga", "O", "O", "O", "O", "O", "O", "O", "O", "O", "Ga", "Ga", "O", "O", "O", "Ga", "Ga", "Ga", "Ga", "O", "Ga", "O", "O", "Ga", "O", "O", "O", "O", "O", "Ga", "Ga", "Ga", "O", "O", "O", "O", "O", "O", "O", "O", "O", "O", "Co", "Co", "Co", "Co", "Co", "Co", "Co", "Co", "Co", "Co", "O", "O", "O", "O", "O", "O", "O", "O", "O", "O", "Pt", "Pt", "Pt", "Pt", "Pt", "Pt", "Pt", "Pt", "Pt", "Pt", "O", "O", "O", "O", "O", "O", "O", "O", "O", "O", "Co", "Co", "Co", "Co", "Co", "Co", "Co", "Co", "Co", "Co", "O", "O", "O", "O", "O", "O", "O", "O", "O", "O", "Pt", "Pt", "Pt", "Pt", "Pt", "Pt", "Pt", "Pt", "Pt", "Pt"], "cartesian_positions_angstrom": [[2.004, 3.959, -15.983], [3.185, 1.536, -15.977], [4.937, 3.99, -15.976], [2.672, 8.704, -15.964], [5.562, 8.722, -15.954], [4.366, 11.09, -15.949], [6.08, 1.567, -15.952], [7.271, 11.122, -15.939], [3.788, 6.323, -15.93], [6.681, 6.332, -15.931], [3.406, 3.154, -15.063], [7.013, 7.955, -14.988], [6.354, 3.207, -14.989], [1.68, 0.795, -14.978], [2.89, 10.331, -14.968], [5.774, 10.302, -14.965], [4.054, 7.941, -14.96], [4.627, 0.807, -14.957], [2.28, 5.552, -14.947], [5.203, 5.545, -14.943], [7.209, 9.538, -14.132], [1.916, 2.402, -14.121], [4.282, 9.531, -14.04], [3.086, 11.929, -14.037], [2.569, 7.163, -14.031], [4.813, 2.448, -14.031], [6.587, 4.765, -14.024], [3.678, 4.675, -14.013], [5.498, 7.226, -13.917], [5.99, 11.922, -13.914], [4.215, 3.45, -12.406], [5.897, 7.798, -12.152], [3.044, 0.319, -12.052], [6.526, 9.461, -11.857], [3.007, 2.159, -11.82], [4.376, 5.174, -11.547], [5.817, 3.179, -11.51], [7.164, 6.554, -11.484], [3.154, 6.396, -10.925], [6.181, 4.988, -10.869], [1.6, 0.149, -10.844], [4.528, 7.753, -10.803], [4.378, 0.032, -10.742], [1.44, 2.247, -10.662], [1.983, 4.116, -10.422], [7.297, 10.114, -10.428], [4.372, 10.957, -9.343], [4.422, 1.154, -9.225], [2.804, 9.928, -9.175], [5.87, 5.899, -9.155], [5.863, 9.761, -9.149], [6.06, 1.959, -9.11], [3.018, 6.056, -9.084], [5.436, 7.771, -9.073], [2.866, 2.126, -9.018], [2.895, 4.137, -8.854], [4.347, 0.041, -7.693], [4.419, 11.809, -7.69], [7.05, 8.049, -7.658], [5.795, 4.912, -7.612], [2.808, 7.073, -7.594], [4.217, 3.995, -7.535], [1.414, 1.835, -7.586], [4.418, 7.961, -7.533], [7.315, 10.025, -7.564], [1.552, 3.903, -7.488], [4.339, 10.844, -6.112], [4.362, 1.044, -6.115], [2.971, 4.068, -6.012], [5.695, 7.851, -6.051], [2.731, 9.95, -6.093], [5.982, 1.903, -6.097], [5.926, 9.85, -6.086], [2.783, 2.044, -6.078], [2.821, 6.011, -6.088], [5.835, 5.929, -6.08], [5.802, 4.873, -4.557], [2.89, 7.029, -4.557], [7.328, 10.013, -4.557], [1.364, 1.888, -4.557], [4.192, 3.996, -4.557], [4.5, 7.906, -4.557], [1.58, 3.888, -4.557], [7.111, 8.013, -4.557], [4.309, 0.045, -4.557], [4.382, 11.857, -4.557], [4.339, 10.824, -3.038], [4.352, 1.078, -3.038], [2.982, 4.062, -3.038], [5.709, 7.839, -3.038], [2.729, 9.947, -3.038], [5.962, 1.955, -3.038], [5.926, 9.839, -3.038], [2.766, 2.062, -3.038], [2.847, 5.996, -3.038], [5.844, 5.906, -3.038], [5.802, 4.873, -1.519], [2.89, 7.029, -1.519], [7.328, 10.013, -1.519], [1.364, 1.888, -1.519], [4.192, 3.996, -1.519], [4.5, 7.906, -1.519], [1.58, 3.888, -1.519], [7.111, 8.013, -1.519], [4.309, 0.045, -1.519], [4.382, 11.857, -1.519], [4.339, 10.824, 0.0], [4.352, 1.078, 0.0], [2.982, 4.062, 0.0], [5.709, 7.839, 0.0], [2.729, 9.947, 0.0], [5.962, 1.955, 0.0], [5.926, 9.839, 0.0], [2.766, 2.062, 0.0], [2.847, 5.996, 0.0], [5.844, 5.906, 0.0], [5.802, 4.873, 1.519], [2.89, 7.029, 1.519], [7.328, 10.013, 1.519], [1.364, 1.888, 1.519], [4.192, 3.996, 1.519], [4.5, 7.906, 1.519], [1.58, 3.888, 1.519], [7.111, 8.013, 1.519], [4.309, 0.045, 1.519], [4.382, 11.857, 1.519], [4.339, 10.824, 3.038], [4.352, 1.078, 3.038], [2.982, 4.062, 3.038], [5.709, 7.839, 3.038], [2.729, 9.947, 3.038], [5.962, 1.955, 3.038], [5.926, 9.839, 3.038], [2.766, 2.062, 3.038], [2.847, 5.996, 3.038], [5.844, 5.906, 3.038], [5.802, 4.873, 4.557], [2.89, 7.029, 4.557], [7.328, 10.013, 4.557], [1.364, 1.888, 4.557], [4.192, 3.996, 4.557], [4.5, 7.906, 4.557], [1.58, 3.888, 4.557], [7.111, 8.013, 4.557], [4.309, 0.045, 4.557], [4.382, 11.857, 4.557], [4.342, 10.863, 6.11], [4.328, 1.059, 6.088], [3.0, 4.068, 6.055], [5.7, 7.83, 6.059], [2.737, 9.964, 6.102], [5.92, 1.971, 6.051], [5.91, 9.844, 6.078], [2.755, 2.064, 6.101], [2.846, 5.988, 6.081], [5.869, 5.902, 6.095], [1.314, 1.918, 7.5], [7.289, 10.024, 7.533], [2.871, 7.029, 7.581], [5.865, 4.866, 7.606], [4.248, 3.994, 7.588], [7.108, 8.02, 7.629], [1.62, 3.858, 7.646], [4.499, 7.858, 7.624], [4.263, 0.06, 7.651], [4.367, 11.911, 7.671], [5.812, 9.824, 8.952], [5.844, 1.984, 9.026], [2.826, 5.994, 9.095], [5.685, 7.744, 9.118], [3.16, 4.128, 9.114], [2.704, 10.043, 9.148], [5.882, 5.827, 9.168], [2.832, 2.186, 9.228], [4.29, 1.019, 9.234], [4.312, 10.898, 9.249], [1.291, 1.906, 10.363], [7.107, 10.086, 10.386], [7.157, 8.162, 10.595], [2.775, 6.93, 10.707], [1.418, 0.153, 10.774], [4.163, 0.042, 10.807], [5.868, 5.012, 10.857], [4.575, 7.42, 10.848], [4.069, 4.381, 10.892], [1.349, 3.573, 10.99], [5.596, 9.907, 11.521], [1.571, 5.869, 11.639], [5.819, 8.181, 12.154], [5.58, 11.653, 12.173], [2.655, 4.383, 12.309], [2.329, 1.077, 13.542], [7.382, 8.278, 13.596], [3.974, 3.576, 13.628], [1.292, 3.614, 13.646], [4.67, 8.294, 13.677], [3.506, 10.693, 13.669], [5.225, 1.158, 13.689], [2.922, 5.845, 13.705], [5.758, 5.922, 13.739], [6.37, 10.773, 13.737], [5.471, 2.756, 14.599], [3.094, 7.503, 14.613], [0.798, 0.365, 14.616], [7.782, 9.91, 14.614], [2.587, 2.758, 14.66], [4.864, 9.92, 14.666], [1.382, 5.154, 14.692], [4.303, 5.133, 14.696], [3.762, 0.424, 14.694], [6.008, 7.505, 14.726], [3.356, 9.106, 15.577], [1.07, 1.991, 15.582], [8.041, 11.505, 15.616], [4.022, 2.026, 15.619], [5.725, 4.363, 15.63], [1.641, 6.76, 15.64], [4.492, 6.748, 15.644], [6.289, 9.14, 15.635], [2.789, 4.332, 15.65], [5.106, 11.524, 15.638], [5.707, 4.366, 17.626], [2.778, 4.342, 17.638], [7.444, 6.748, 17.634], [4.503, 6.734, 17.635], [3.356, 9.115, 17.597], [8.021, 11.506, 17.618], [6.278, 9.137, 17.622], [5.099, 11.507, 17.622], [1.065, 1.988, 17.599], [4.005, 2.005, 17.622], [5.696, 4.36, 19.634], [2.79, 4.358, 19.637], [7.429, 6.736, 19.634], [4.524, 6.734, 19.633], [3.36, 9.123, 19.61], [8.004, 11.505, 19.623], [6.264, 9.124, 19.625], [5.102, 11.505, 19.626], [1.058, 1.98, 19.618], [3.964, 1.981, 19.627], [4.206, 3.582, 20.599], [1.301, 3.581, 20.597], [5.938, 5.96, 20.599], [3.034, 5.961, 20.602], [7.675, 8.344, 20.589], [6.513, 10.726, 20.591], [4.771, 8.344, 20.586], [3.61, 10.726, 20.586], [5.372, 1.202, 20.595], [2.467, 1.203, 20.594], [2.716, 2.807, 21.562], [5.621, 2.806, 21.563], [4.448, 5.186, 21.567], [1.543, 5.184, 21.569], [6.18, 7.57, 21.552], [5.02, 9.947, 21.549], [3.276, 7.569, 21.56], [7.926, 9.948, 21.552], [3.878, 0.428, 21.566], [0.975, 0.426, 21.566], [1.544, 5.189, 23.58], [4.444, 5.181, 23.576], [3.243, 7.551, 23.567], [6.155, 7.547, 23.556], [4.995, 9.937, 23.549], [0.958, 0.417, 23.582], [7.922, 9.962, 23.556], [3.865, 0.418, 23.584], [2.728, 2.802, 23.564], [5.632, 2.814, 23.572]]}, "structure_relaxed_in_r2scan": {"lattice_angstrom": [[5.808, 0.0, 0.0], [2.884, 11.902, 0.0], [0.055, -5.85, 41.505]], "species": ["O", "O", "O", "O", "O", "O", "O", "O", "O", "O", "Co", "Co", "Co", "Co", "Co", "Co", "Co", "Co", "Co", "Co", "O", "O", "O", "O", "O", "O", "O", "O", "O", "O", "Ga", "Ga", "Ga", "O", "O", "O", "O", "O", "Ga", "Ga", "O", "O", "O", "Ga", "O", "Ga", "Ga", "Ga", "O", "O", "O", "O", "O", "Ga", "O", "Ga", "O", "O", "O", "Ga", "Ga", "O", "Ga", "O", "Ga", "O", "Ga", "Ga", "Ga", "Ga", "O", "O", "O", "O", "O", "O", "Ga", "Ga", "Ga", "Ga", "O", "O", "O", "O", "O", "O", "Ga", "Ga", "Ga", "Ga", "O", "O", "O", "O", "O", "O", "Ga", "Ga", "Ga", "Ga", "O", "O", "O", "O", "O", "O", "Ga", "Ga", "Ga", "Ga", "O", "O", "O", "O", "O", "O", "Ga", "Ga", "Ga", "Ga", "O", "O", "O", "O", "O", "O", "Ga", "Ga", "Ga", "Ga", "O", "O", "O", "O", "O", "O", "Ga", "Ga", "Ga", "Ga", "O", "O", "O", "O", "O", "O", "Ga", "Ga", "Ga", "Ga", "O", "O", "O", "O", "O", "O", "Ga", "Ga", "Ga", "Ga", "O", "O", "O", "O", "O", "O", "O", "O", "O", "Ga", "Ga", "O", "O", "O", "Ga", "Ga", "Ga", "Ga", "O", "Ga", "O", "O", "Ga", "O", "O", "O", "O", "O", "Ga", "Ga", "Ga", "O", "O", "O", "O", "O", "O", "O", "O", "O", "O", "Co", "Co", "Co", "Co", "Co", "Co", "Co", "Co", "Co", "Co", "O", "O", "O", "O", "O", "O", "O", "O", "O", "O", "Pt", "Pt", "Pt", "Pt", "Pt", "Pt", "Pt", "Pt", "Pt", "Pt", "O", "O", "O", "O", "O", "O", "O", "O", "O", "O", "Co", "Co", "Co", "Co", "Co", "Co", "Co", "Co", "Co", "Co", "O", "O", "O", "O", "O", "O", "O", "O", "O", "O", "Pt", "Pt", "Pt", "Pt", "Pt", "Pt", "Pt", "Pt", "Pt", "Pt"], "cartesian_positions_angstrom": [[1.98, 3.909, -15.96], [3.16, 1.476, -15.956], [4.917, 3.932, -15.958], [2.644, 8.638, -15.949], [5.539, 8.666, -15.932], [4.335, 11.028, -15.929], [6.053, 1.507, -15.94], [7.241, 11.064, -15.923], [3.761, 6.265, -15.907], [6.652, 6.273, -15.916], [3.378, 3.096, -15.048], [6.987, 7.89, -14.969], [6.326, 3.152, -14.971], [1.645, 0.735, -14.961], [2.856, 10.269, -14.952], [5.734, 10.242, -14.94], [4.022, 7.886, -14.942], [4.6, 0.746, -14.941], [2.243, 5.5, -14.928], [5.17, 5.482, -14.928], [7.175, 9.476, -14.123], [1.885, 2.343, -14.103], [4.252, 9.47, -14.007], [3.055, 11.866, -14.008], [2.542, 7.113, -13.992], [4.783, 2.392, -14.006], [6.556, 4.71, -13.993], [3.65, 4.617, -13.98], [5.473, 7.174, -13.893], [5.962, 11.87, -13.884], [4.186, 3.432, -12.42], [5.857, 7.803, -12.174], [3.016, 0.314, -12.05], [6.487, 9.454, -11.828], [2.986, 2.147, -11.781], [4.318, 5.134, -11.484], [5.781, 3.156, -11.51], [7.115, 6.563, -11.459], [3.109, 6.4, -10.941], [6.14, 4.984, -10.882], [1.578, 0.145, -10.824], [4.484, 7.748, -10.811], [4.352, 0.02, -10.727], [1.4, 2.245, -10.674], [1.914, 4.1, -10.384], [7.294, 10.106, -10.428], [4.364, 10.95, -9.34], [4.407, 1.147, -9.232], [2.795, 9.922, -9.16], [5.856, 5.921, -9.143], [5.855, 9.749, -9.13], [6.044, 1.952, -9.094], [2.993, 6.057, -9.084], [5.386, 7.771, -9.1], [2.867, 2.13, -8.978], [2.893, 4.136, -8.866], [4.342, 0.029, -7.688], [4.412, 11.809, -7.685], [7.05, 8.045, -7.607], [5.799, 4.925, -7.618], [2.802, 7.062, -7.593], [4.215, 4.015, -7.531], [1.416, 1.839, -7.598], [4.411, 7.954, -7.527], [7.315, 10.012, -7.569], [1.554, 3.911, -7.473], [4.337, 10.845, -6.12], [4.364, 1.037, -6.128], [2.973, 4.063, -6.028], [5.697, 7.853, -6.069], [2.727, 9.959, -6.078], [5.987, 1.895, -6.088], [5.925, 9.856, -6.065], [2.783, 2.038, -6.054], [2.825, 6.006, -6.074], [5.827, 5.929, -6.067], [5.802, 4.873, -4.557], [2.89, 7.029, -4.557], [7.328, 10.013, -4.557], [1.364, 1.888, -4.557], [4.192, 3.996, -4.557], [4.5, 7.906, -4.557], [1.58, 3.888, -4.557], [7.111, 8.013, -4.557], [4.309, 0.045, -4.557], [4.382, 11.857, -4.557], [4.339, 10.824, -3.038], [4.352, 1.078, -3.038], [2.982, 4.062, -3.038], [5.709, 7.839, -3.038], [2.729, 9.947, -3.038], [5.962, 1.955, -3.038], [5.926, 9.839, -3.038], [2.766, 2.062, -3.038], [2.847, 5.996, -3.038], [5.844, 5.906, -3.038], [5.802, 4.873, -1.519], [2.89, 7.029, -1.519], [7.328, 10.013, -1.519], [1.364, 1.888, -1.519], [4.192, 3.996, -1.519], [4.5, 7.906, -1.519], [1.58, 3.888, -1.519], [7.111, 8.013, -1.519], [4.309, 0.045, -1.519], [4.382, 11.857, -1.519], [4.339, 10.824, 0.0], [4.352, 1.078, 0.0], [2.982, 4.062, 0.0], [5.709, 7.839, 0.0], [2.729, 9.947, 0.0], [5.962, 1.955, 0.0], [5.926, 9.839, 0.0], [2.766, 2.062, 0.0], [2.847, 5.996, 0.0], [5.844, 5.906, 0.0], [5.802, 4.873, 1.519], [2.89, 7.029, 1.519], [7.328, 10.013, 1.519], [1.364, 1.888, 1.519], [4.192, 3.996, 1.519], [4.5, 7.906, 1.519], [1.58, 3.888, 1.519], [7.111, 8.013, 1.519], [4.309, 0.045, 1.519], [4.382, 11.857, 1.519], [4.339, 10.824, 3.038], [4.352, 1.078, 3.038], [2.982, 4.062, 3.038], [5.709, 7.839, 3.038], [2.729, 9.947, 3.038], [5.962, 1.955, 3.038], [5.926, 9.839, 3.038], [2.766, 2.062, 3.038], [2.847, 5.996, 3.038], [5.844, 5.906, 3.038], [5.802, 4.873, 4.557], [2.89, 7.029, 4.557], [7.328, 10.013, 4.557], [1.364, 1.888, 4.557], [4.192, 3.996, 4.557], [4.5, 7.906, 4.557], [1.58, 3.888, 4.557], [7.111, 8.013, 4.557], [4.309, 0.045, 4.557], [4.382, 11.857, 4.557], [4.342, 10.863, 6.123], [4.341, 1.063, 6.087], [2.997, 4.071, 6.076], [5.698, 7.834, 6.078], [2.738, 9.96, 6.084], [5.938, 1.965, 6.043], [5.913, 9.844, 6.061], [2.761, 2.064, 6.079], [2.843, 5.99, 6.07], [5.86, 5.903, 6.084], [1.338, 1.924, 7.513], [7.3, 10.014, 7.548], [2.862, 7.016, 7.588], [5.86, 4.877, 7.613], [4.234, 4.021, 7.597], [7.097, 8.007, 7.597], [1.621, 3.881, 7.596], [4.493, 7.842, 7.619], [4.278, 0.05, 7.612], [4.361, 11.903, 7.669], [5.799, 9.815, 8.936], [5.872, 2.006, 9.006], [2.817, 5.993, 9.101], [5.663, 7.76, 9.14], [3.153, 4.121, 9.151], [2.69, 9.991, 9.125], [5.882, 5.84, 9.166], [2.828, 2.164, 9.153], [4.323, 1.013, 9.204], [4.285, 10.873, 9.25], [1.329, 1.889, 10.349], [7.057, 10.146, 10.403], [7.125, 8.19, 10.602], [2.746, 6.959, 10.706], [1.365, 0.136, 10.757], [4.184, 0.047, 10.706], [5.893, 4.993, 10.846], [4.544, 7.445, 10.824], [4.103, 4.362, 10.878], [1.428, 3.584, 10.905], [5.514, 9.892, 11.492], [1.57, 5.866, 11.625], [5.79, 8.175, 12.157], [5.065, 11.444, 12.385], [2.668, 4.392, 12.318], [2.28, 1.079, 13.57], [7.371, 8.286, 13.585], [3.956, 3.579, 13.618], [1.294, 3.632, 13.622], [4.673, 8.306, 13.683], [3.596, 10.756, 13.612], [5.227, 1.177, 13.697], [2.923, 5.858, 13.692], [5.756, 5.942, 13.725], [6.34, 10.761, 13.735], [5.457, 2.768, 14.608], [3.099, 7.515, 14.618], [0.794, 0.407, 14.663], [7.759, 9.91, 14.615], [2.575, 2.776, 14.67], [4.885, 9.931, 14.704], [1.382, 5.165, 14.687], [4.302, 5.149, 14.694], [3.752, 0.427, 14.686], [6.012, 7.513, 14.731], [3.337, 9.115, 15.585], [1.045, 2.017, 15.607], [8.02, 11.504, 15.621], [4.004, 2.029, 15.623], [5.719, 4.374, 15.625], [1.645, 6.766, 15.642], [4.484, 6.759, 15.647], [6.309, 9.154, 15.64], [2.786, 4.35, 15.648], [5.099, 11.536, 15.653], [5.688, 4.387, 17.627], [2.774, 4.345, 17.639], [7.44, 6.755, 17.638], [4.478, 6.749, 17.637], [3.334, 9.124, 17.607], [7.994, 11.512, 17.625], [6.294, 9.158, 17.631], [5.083, 11.515, 17.637], [1.035, 1.999, 17.618], [3.992, 2.012, 17.626], [5.672, 4.372, 19.631], [2.769, 4.366, 19.635], [7.407, 6.746, 19.634], [4.5, 6.746, 19.632], [3.338, 9.134, 19.613], [7.981, 11.517, 19.627], [6.247, 9.136, 19.624], [5.077, 11.514, 19.635], [1.032, 1.988, 19.624], [3.942, 1.991, 19.628], [4.181, 3.593, 20.602], [1.276, 3.593, 20.6], [5.913, 5.972, 20.603], [3.01, 5.972, 20.603], [7.652, 8.356, 20.594], [6.488, 10.738, 20.6], [4.748, 8.356, 20.589], [3.585, 10.737, 20.594], [5.346, 1.215, 20.604], [2.442, 1.214, 20.601], [2.688, 2.817, 21.568], [5.594, 2.82, 21.571], [4.419, 5.195, 21.574], [1.517, 5.195, 21.573], [6.152, 7.58, 21.56], [4.992, 9.956, 21.558], [3.248, 7.578, 21.563], [7.903, 9.959, 21.559], [3.848, 0.438, 21.577], [0.944, 0.437, 21.576], [1.513, 5.204, 23.584], [4.404, 5.186, 23.581], [3.205, 7.556, 23.57], [6.116, 7.561, 23.565], [4.958, 9.948, 23.56], [0.916, 0.428, 23.587], [7.902, 9.982, 23.564], [3.829, 0.424, 23.594], [2.694, 2.803, 23.57], [5.603, 2.835, 23.58]]}}], "notes_on_the_results": {"notes": ["the search could add or remove atoms at the chemical potentials given, as if from a reservoir, and the interface energy includes what that gained; had the two crystals been their only source, with pure elements left over, the same cells would give 2.64 J/m², or less if those elements reacted in turn", "the valence edge is the highest level on the k-mesh, without spin–orbit coupling, so the gap and the hole barrier may be a little over this method's converged values"]}, "run_times": ["structure search with the learned potential PET-MAD, 2 runs (264 to 271 atoms): 1,750 to 1,783 s each on 16 vCPUs (AMD EPYC).", "r²SCAN relaxation, 2 runs (264 to 271 atoms): 790 to 1,278 s each on 16 vCPUs (AMD EPYC, Intel Xeon).", "r²SCAN single point (264 atoms): 1,083 s on 60 vCPUs (AMD EPYC).", "r²SCAN single point (271 atoms): 255 s on 60 vCPUs (AMD EPYC)."]}